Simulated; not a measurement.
{"film": "amorphous In–Ga–Zn oxide (In:Ga:Zn = 1:1:2)", "defect": "one H in an oxygen vacancy", "method": "Plane-wave PAW DFT in VASP 6.6.1, with the potentials In_d, Ga_d_GW, Zn, O and H, at 450 eV, in a periodic amorphous cell of about 72 metal atoms, made self-consistent at the one k-point (¼, ¼, ¼). Each run begins with a rough one in PBEsol, which in a charged cell gives a BRMIX warning, as it starts from neutral atoms. Every run is a single point at a structure that r²SCAN relaxed in our DFT code, in a cell that a learned potential had quenched. A defect's structure is a minimum from a search about one site. It needn't be the lowest there, nor its charge the stable one. The cell has one defect for about 100 O, and a uniform background cancels any charge. Its O are matched to the perfect film's by the least movement, which also names any vacant site, and a distance from the defect is from the nearest of that site and its H. r²SCAN and LAK are meta-GGAs, and HSE06 is a screened hybrid. A quadrupole coupling, as NMR sees it, is C_Q = eQV_zz/h, where V_zz is the largest principal value in size of the electric field gradient at the nucleus, with the atoms at rest and no spin. η is that tensor's asymmetry, from 0 to 1, and near 1 the sign of C_Q means little. Q is 2.85783 for ²H, −25.58 for ¹⁷O, 772 for ¹¹⁵In, 107 for ⁷¹Ga and 122 for ⁶⁷Zn, in mb (Pyykkö, Mol. Phys. 116, 1328, 2018), the last good to 8%. The cores are frozen, so their polarisation is left out. The atoms described are any H, any hydroxyl's O, the nearest metal to any H on metal and, where electrons are trapped, the nearby metal or pair of metals whose spheres gain most s electrons in r²SCAN. Beside an H, those must also match the metals that hold the electrons in our DFT code. If that leaves no O or no metal, the most changed one is added, which is that within 4 Å whose 1s level the defect moves most, up or down. In, Ga and Zn count as bonded to O within 2.65, 2.35 and 2.5 Å, and to H within 2.45, 2.2 and 2.25, and H to O within 1.3.", "film's_making": "The film is modelled by 8 cubic, periodic and stoichiometric cells of 162 atoms, with no surface and no hydrogen of their own. A learned potential cooled each from a melt, at 30 K/ps from 1,900 to 700 K, at no pressure. Most compositions were cooled more slowly, but those like this one then tend to crystallise. r²SCAN relaxed the cells to zero pressure, though a cube keeps a shear stress of about 1 GPa, and aged them: it put a vacancy (neutral, and +2) or a proton at each O, or a hydride beside each metal atom, relaxed, undid that and relaxed again, and kept any form that was over 0.04 eV lower with no O–O or metal–metal bond. A wider search can still find lower ones. A sputtered or ALD film isn't made so, and its structure may differ.", "known_errors": "Against PySCF's r²SCAN with all electrons in 11 small molecules, the gradients at In, Ga and Zn were on average 10 to 12% too small with the usual potentials, and 2 to 4% with semicore ones, which free the next s and p shells. With either they were about 4% too small at O, and 3% too large at H. In four cells of amorphous InGaZnO₄, semicore potentials raised In's by 10%, Ga's by 9% and Zn's by 4%. No value here is corrected for that. In five defects' cells with the usual potentials, a cutoff of 600 eV or four k-points moved an element's in r²SCAN by under 1% on average. No larger cell was tried, and no second code has repeated a film.", "lab_check": "Against seven measured couplings of Zn, Ga and O in crystalline oxides and hydroxides, r²SCAN's median miss was 20%, which misses our bar of 15%, LAK's 20% and HSE06's 18%. r²SCAN's were 20 to 26% too small at three Ga, 43% at the one Zn, and up to 17% too large at three O. With semicore potentials, which we tried afterwards, its median miss was 18%. We found none at In or H, or in a film.", "series": "Quadrupole couplings: single H atoms in oxygen vacancies in amorphous In–Ga–Zn oxide (In:Ga:Zn = 1:1:2)", "cell": {"name": "cell 2, site 153", "atoms_with_no_defect": "In18 Ga18 Zn36 O90", "side_Å": 12.79, "film's_density_g/cm³": 5.67}, "charge": "+1", "hydrogen_is": "H on metal", "metals_about_the_vacant_site_in_the_perfect_film": "InGaZn2", "atoms_within_4_Å_of_the_defect_or_described_below,_by_their_numbers_in_this_cell,_xyz_in_Å": "the vacant site: -0.02 -0.37 -0.06; H 161: 0.00 0.00 0.00; Ga 27: 1.21 0.91 0.73; Zn 40: 0.47 -0.12 -1.85; In 8: -2.20 0.14 -0.27; Zn 59: 0.45 -2.74 -0.09; O 109: 0.98 -1.94 -1.86; O 74: -1.31 0.63 -2.27; O 97: 2.70 0.18 -0.01; O 84: 1.06 0.31 2.49; O 123: -2.04 -0.02 2.01; O 76: -0.60 -2.62 1.63; O 106: 1.09 2.65 0.28; O 134: -2.02 2.26 0.00; O 95: -2.64 -1.77 -0.98; O 158: 1.41 1.45 -2.59; In 14: -0.59 -1.19 3.14; Zn 36: 3.13 -1.46 0.90; O 149: 2.08 -3.10 0.96; Zn 48: -0.56 3.48 0.87; O 136: -0.97 -3.97 -0.78; Zn 47: -1.78 -2.87 -2.30; Zn 63: -2.67 1.93 1.89; Zn 67: -1.92 2.74 -1.98; Zn 68: 1.59 3.23 -1.52", "about_this_form": ["A wider search in r²SCAN has since found a lower form at this site and charge."], "nuclei": [{"nucleus": "²H of atom 161", "is": "an H on metal", "neighbours_(and_how_many_O_each_metal_has)": "Ga at 1.68 Å (3 O), Zn at 1.92 Å (3 O), In at 2.22 Å (5 O); nearest O at 2.70 and 2.71 Å", "C_Q_MHz": {"r²SCAN": 0.05, "LAK": 0.052, "HSE06": 0.052}, "η": {"r²SCAN": 0.45, "LAK": 0.45, "HSE06": 0.46}}, {"nucleus": "¹⁷O of atom 123", "is": "the most changed O within 4 Å", "neighbours_(and_how_many_O_each_metal_has)": "Zn at 2.05 Å (4 O), In at 2.18 Å (6 O), In at 2.21 Å (5 O), In at 2.29 Å (5 O)", "from_the_defect_Å": 2.87, "in_the_perfect_film": "In at 2.12 Å (6 O), Zn at 2.14 Å (5 O), In at 2.16 Å (5 O), Zn at 2.17 Å (5 O)", "moved_from_there_Å": 0.73, "in_the_perfect_film_in_r²SCAN": {"C_Q_MHz": 3.8, "η": 0.41}, "C_Q_MHz": {"r²SCAN": -2.51, "LAK": -2.37, "HSE06": -2.66}, "η": {"r²SCAN": 0.81, "LAK": 0.83, "HSE06": 0.84}}, {"nucleus": "⁷¹Ga of atom 27", "is": "the nearest metal to an H on metal", "neighbours": "O at 1.80, 1.82 and 1.86 Å; H at 1.68 Å; nearest metal Zn at 2.88 Å", "from_the_defect_Å": 1.68, "in_the_perfect_film": "O at 1.81, 1.84, 1.87 and 1.89 Å; nearest metal Zn at 2.93 Å", "moved_from_there_Å": 0.1, "in_the_perfect_film_in_r²SCAN": {"C_Q_MHz": -12.6, "η": 0.84}, "C_Q_MHz": {"r²SCAN": 16.0, "LAK": 16.0, "HSE06": 17.2}, "η": {"r²SCAN": 0.93, "LAK": 0.93, "HSE06": 0.91}}], "other_atoms_within_4_Å": {"columns": "the atom (and its neighbours), its distance from the defect in Å, C_Q in MHz in the perfect film in r²SCAN, the same here in r²SCAN, LAK and HSE06, and η here in r²SCAN", "rows": ["Zn 40 (3 O and 1 H, was 4 O) 1.88 -22.3 30.7 31.1 31.1 0.89", "In 8 (5 O and 1 H, was 5 O) 2.22 -311 300 297 319 0.66", "Zn 59 (4 O, was 5 O) 2.41 6.7 30.9 31.6 31.4 0.17", "O 109 (Zn3, was Zn4) 2.59 1.06 2.87 2.74 2.95 0.23", "O 74 (InZn3, was InGaZn2) 2.70 1.69 2.01 1.89 2.14 0.19", "O 97 (GaZn2) 2.71 3.65 3.75 3.49 3.92 0.13", "O 84 (InGa2) 2.73 4.55 4.89 4.63 5.13 0.80", "O 76 (In2Zn2) 2.87 -2.88 -2.61 -2.37 -2.82 0.82", "O 106 (GaZn2) 2.88 4.85 4.68 4.38 4.85 0.72", "O 134 (InZn3) 3.03 4.45 4.44 4.15 4.59 0.19", "O 95 (In2Zn2, was InZn2) 3.10 -2.50 -2.30 -2.13 -2.42 0.53", "O 158 (GaZn3) 3.28 2.54 2.15 2.09 2.22 0.67", "In 14 (6 O) 3.34 390 354 351 374 0.92", "Zn 36 (4 O) 3.47 29.6 27.4 28.1 27.8 0.32", "O 149 (InZn3) 3.59 2.16 1.72 1.64 1.78 0.48", "Zn 48 (4 O) 3.63 -15.6 15.5 15.7 15.8 0.87", "O 136 (InZn3) 3.79 -2.63 -2.71 -2.54 -2.88 0.92", "Zn 47 (4 O) 3.79 37.1 35.5 36.0 36.0 0.75", "Zn 63 (4 O, was 5 O) 3.80 21.6 -15.9 -16.2 -16.8 0.86", "Zn 67 (5 O, was 4 O) 3.89 19.6 15.6 16.0 15.8 0.12", "Zn 68 (4 O) 3.91 18.8 17.4 17.7 17.9 0.66"]}, "run_times": ["r²SCAN ground state, with core levels and field gradients, in VASP, 2 runs (162 atoms): 501 to 608 s each on 16 vCPUs (AMD EPYC, Intel Xeon).", "LAK ground state, with core levels and field gradients, in VASP (162 atoms): 775 s on 16 vCPUs (AMD EPYC).", "HSE06 ground state, with core levels and field gradients, in VASP (162 atoms): 3,676 s on 16 vCPUs (AMD EPYC)."]}